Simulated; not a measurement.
{"formula": "C16H15NO8", "space_group": "P-1", "property": "orbital make-up of the electronic states", "method": {"name": "r²SCAN+rVV10, with Löwdin's projections of the states", "program": "our DFT code", "known_error": "In our tests on 61 crystals, our DFT code and VASP agreed within 0.05 eV on a centre and 1 point on a share nine times in ten, but another choice of orbitals often changes a share by 10 to 60% of itself, and typically moves a centre by 0.1 eV, or by 0.3 for an early metal's d and 0.7 for a metal's p."}, "notes": ["Our DFT code projects the states on free atoms' orbitals, made orthogonal by Löwdin's method, and our own script averages over energy, so counts and shares are approximate.", "A shell's centre is the mean energy of the middle 80% of its filled states, over all its element's atoms, and its marks are the means around their 10% and 90% points. Its count includes its share of the bonds, so a formally empty shell has one too.", "Energies are from the valence-band top, and states are counted down to −12 eV. A shell may have gaps between its marks, so its centre is a mean and needn't be a level. Weight in a distant band can pull a mark far out, and the centre too.", "The shares of the highest filled and the lowest empty state are means over any states that are degenerate with them. Those within 0.3 eV can differ, since a flatter band nearby can outweigh that state.", "The rest of the states lies in shells that aren't named, such as most elements' outer s, or in no orbital, as between the atoms.", "The remaining notes are on the crystal's structure and ground state.", "In a crystal of molecules, the gap in r²SCAN+rVV10 was typically 35 to 45% narrower than by G₀W₀ in our tests."], "caution": "Some of these results are doubtful; see the notes after them.", "structure": {"cell": {"a": 4.933, "b": 11.026, "c": 13.124, "alpha": 88.75, "beta": 83.2, "gamma": 80.17}, "sites": [["C", "2i", 0.0218, 0.3128, 0.4564], ["C", "2i", 0.063, 0.3482, 0.6332], ["C", "2i", 0.0819, 0.6263, 0.4516], ["C", "2i", 0.1159, 0.6656, 0.6385], ["C", "2i", 0.177, 0.2442, 0.0093], ["C", "2i", 0.1898, 0.7577, 0.1837], ["C", "2i", 0.2175, 0.6332, 0.2075], ["C", "2i", 0.2641, 0.2269, 0.4508], ["C", "2i", 0.3057, 0.2629, 0.6288], ["C", "2i", 0.3467, 0.932, 0.8082], ["C", "2i", 0.3372, 0.89, 0.4762], ["C", "2i", 0.3707, 0.4096, 0.9116], ["C", "2i", 0.3843, 0.799, 0.1123], ["C", "2i", 0.3931, 0.2844, 0.9345], ["C", "2i", 0.4048, 0.2014, 0.5364], ["C", "2i", 0.4347, 0.5478, 0.1588], ["H", "2i", 0.0371, 0.863, 0.7642], ["H", "2i", 0.0206, 0.823, 0.2213], ["H", "2i", 0.037, 0.9755, 0.4108], ["H", "2i", 0.0813, 0.1038, 0.0848], ["H", "2i", 0.1979, 0.4746, 0.9475], ["H", "2i", 0.2711, 0.5592, 0.4457], ["H", "2i", 0.2846, 0.389, 0.1963], ["H", "2i", 0.3439, 0.1799, 0.3793], ["H", "2i", 0.371, 0.9749, 0.8795], ["H", "2i", 0.361, 0.8956, 0.0928], ["H", "2i", 0.3839, 0.6305, 0.8576], ["H", "2i", 0.4287, 0.9837, 0.743], ["H", "2i", 0.416, 0.2452, 0.6958], ["H", "2i", 0.427, 0.5846, 0.7027], ["H", "2i", 0.4629, 0.838, 0.8059], ["O", "2i", 0.0122, 0.7184, 0.719], ["O", "2i", 0.0104, 0.6837, 0.944], ["O", "2i", 0.0353, 0.5845, 0.2783], ["O", "2i", 0.0569, 0.9322, 0.8064], ["O", "2i", 0.2062, 0.1231, 0.0217], ["O", "2i", 0.217, 0.9164, 0.393], ["O", "2i", 0.2461, 0.936, 0.5611], ["O", "2i", 0.35, 0.5882, 0.6306], ["N", "2i", 0.4653, 0.4231, 0.1895]], "relaxed_in": "r²SCAN+rVV10", "starting_structure": "a measured one from the Crystallography Open Database"}, "values": {"filled_shells": {"C 2p": {"electrons_per_atom": 2.5, "centre_eV": -5.25, "lower_mark_eV": -9.5, "upper_mark_eV": -1.3}, "H 1s": {"electrons_per_atom": 0.6, "centre_eV": -6.19, "lower_mark_eV": -10.2, "upper_mark_eV": -2.9}, "O 2p": {"electrons_per_atom": 4.6, "centre_eV": -4.37, "lower_mark_eV": -8.7, "upper_mark_eV": -1.3}, "N 2p": {"electrons_per_atom": 4.1, "centre_eV": -5.62, "lower_mark_eV": -9.0, "upper_mark_eV": -1.1}}, "shares_within_0.3_eV_of_the_valence_band_top_percent": {"C 2p": 62, "N 2p": 19, "O 2p": 15, "H 1s": 2, "the rest": 3}, "shares_within_0.3_eV_of_the_conduction_band_bottom_percent": {"C 2p": 79, "O 2p": 16, "the rest": 4}, "shares_of_the_highest_filled_state_percent": {"C 2p": 61, "O 2p": 19, "N 2p": 16, "H 1s": 2, "the rest": 3}, "shares_of_the_lowest_empty_state_percent": {"C 2p": 79, "O 2p": 16, "the rest": 5}}, "ground_state": {"method": "r²SCAN+rVV10", "program": "our DFT code", "energy_above_hull_meV_per_atom": 192, "magnetic_order": "none"}, "notes_on_the_results": {"notes": ["What a shell has below the lowest energy that is counted, as in the 2s bands of N, O and F, is left out, so its count can be short. That limit may run through a band here, so the marks and centres of H 1s may depend on it."]}, "run_times": {"this_property": ["Our DFT code, r²SCAN+rVV10 single point with density of states (80 atoms, 45 k-points, 300-point k-mesh for the density of states): 3.0 min on 16 vCPUs (AMD EPYC)."]}}